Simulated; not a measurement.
{"formula": "CdSc2S4", "space_group": "Fd-3m", "property": "cell", "units": {"volume": "Å³ per atom", "a": "Å"}, "notes": ["A calculated cell leaves out zero-point and thermal expansion, unless its method names them.", "The starting structure is a calculated one from the Materials Project, with 14 atoms in the primitive cell.", "A method without structure_from relaxed the crystal itself. Its time sums all of its runs on this crystal, with any search of magnetic orders. A method with structure_from starts from that ground state, whose runs its time leaves out, and so does one with relaxed_again_from, which then relaxes the crystal by its own method. Runs on elements and free atoms, which many crystals share, are mostly left out too. Machines differ, so like runs' times can differ severalfold. K-points are counted before symmetry."], "calculated": {"the local density approximation": [{"method": "LDA", "program": "our DFT code", "values": {"volume": 21.02, "a": 10.559}, "vCPU_hours": 0.069, "longest_run": "Our DFT code, LDA relaxation (14 atoms, 4×4×4 k-mesh, 5 steps): 15 s on 4 vCPUs (AMD EPYC)"}], "GGAs": [{"method": "AM05", "program": "VASP 6.6.1", "values": {"volume": 21.83, "a": 10.693}}, {"method": "BLYP", "program": "our DFT code", "values": {"volume": 23.67, "a": 10.984}, "vCPU_hours": 0.061, "longest_run": "Our DFT code, BLYP relaxation (14 atoms, 4×4×4 k-mesh, 5 steps): 16 s on 4 vCPUs (AMD EPYC)"}, {"method": "PBE", "program": "VASP 6.6.1", "values": {"volume": 22.63, "a": 10.822}}, {"method": "PBE", "program": "our DFT code", "values": {"volume": 22.61, "a": 10.819}, "vCPU_hours": 0.066, "longest_run": "Our DFT code, PBE relaxation (14 atoms, 4×4×4 k-mesh, 5 steps): 14 s on 4 vCPUs (AMD EPYC)"}, {"method": "PBEsol", "program": "our DFT code", "values": {"volume": 21.68, "a": 10.668}, "vCPU_hours": 0.059, "longest_run": "Our DFT code, PBEsol relaxation (14 atoms, 4×4×4 k-mesh, 5 steps): 16 s on 4 vCPUs (AMD EPYC)"}, {"method": "PBEsol", "program": "VASP 6.6.1", "values": {"volume": 21.68, "a": 10.668}}, {"method": "revPBE", "program": "our DFT code", "values": {"volume": 23.18, "a": 10.909}, "vCPU_hours": 0.046, "longest_run": "Our DFT code, revPBE relaxation (14 atoms, 3×3×3 k-mesh, 5 steps): 12 s on 4 vCPUs (AMD EPYC)"}, {"method": "RPBE", "program": "our DFT code", "values": {"volume": 23.39, "a": 10.942}, "vCPU_hours": 0.059, "longest_run": "Our DFT code, RPBE single point with band energies (14 atoms, 3×3×3 k-mesh, bands at 20 k-points): 14 s on 4 vCPUs (AMD EPYC)"}], "GGAs with dispersion forces": [{"method": "BEEF-vdW", "program": "VASP 6.6.1", "values": {"volume": 22.87, "a": 10.86}}, {"method": "optB86b-vdW", "program": "VASP 6.6.1", "values": {"volume": 22.1, "a": 10.736}}, {"method": "optB88-vdW", "program": "VASP 6.6.1", "values": {"volume": 22.39, "a": 10.783}}, {"method": "PBE+D3", "program": "our DFT code", "values": {"volume": 21.82, "a": 10.691}, "vCPU_hours": 0.063, "longest_run": "Our DFT code, PBE+D3 single point with band energies (14 atoms, 4×4×4 k-mesh, bands at 32 k-points): 15 s on 4 vCPUs (AMD EPYC)"}, {"method": "rev-vdW-DF2", "program": "VASP 6.6.1", "values": {"volume": 22.15, "a": 10.745}}, {"method": "revPBE+D3", "program": "our DFT code", "values": {"volume": 21.56, "a": 10.649}, "vCPU_hours": 0.072, "longest_run": "Our DFT code, revPBE+D3 relaxation (14 atoms, 3×3×3 k-mesh, 5 steps): 13 s on 4 vCPUs (AMD EPYC)"}, {"method": "rVV10", "program": "VASP 6.6.1", "values": {"volume": 22.73, "a": 10.837}}, {"method": "vdW-DF-cx", "program": "VASP 6.6.1", "values": {"volume": 21.86, "a": 10.697}}, {"method": "vdW-DF2", "program": "VASP 6.6.1", "values": {"volume": 23.89, "a": 11.019}}, {"method": "vdW-DF3-opt2", "program": "VASP 6.6.1", "values": {"volume": 22.02, "a": 10.724}}], "meta-GGAs": [{"method": "LAK", "program": "VASP 6.6.1", "values": {"volume": 22.97, "a": 10.875}}, {"method": "MS2", "program": "VASP 6.6.1", "values": {"volume": 22.3, "a": 10.768}}, {"method": "revTPSS", "program": "VASP 6.6.1", "values": {"volume": 22.39, "a": 10.783}}, {"method": "r²SCAN", "program": "our DFT code", "values": {"volume": 22.33, "a": 10.774}, "vCPU_hours": 0.05, "longest_run": "Our DFT code, r²SCAN single point with band energies (14 atoms, 3×3×3 k-mesh, bands at 20 k-points): 12 s on 4 vCPUs (AMD EPYC)"}, {"method": "r²SCAN", "program": "VASP 6.6.1", "values": {"volume": 22.31, "a": 10.77}}, {"method": "r²SCAN", "program": "ABINIT 10.8.3", "values": {"volume": 22.37, "a": 10.78}}, {"method": "r²SCAN+D3", "program": "our DFT code", "values": {"volume": 22.0, "a": 10.721}, "vCPU_hours": 0.056, "longest_run": "Our DFT code, r²SCAN+D3 relaxation (14 atoms, 3×3×3 k-mesh, 5 steps): 14 s on 4 vCPUs (AMD EPYC)"}, {"method": "r²SCAN+D4", "program": "our DFT code", "values": {"volume": 22.11, "a": 10.738}, "vCPU_hours": 0.053, "longest_run": "Our DFT code, r²SCAN+D4 single point (14 atoms, 5×5×5 k-mesh): 12 s on 4 vCPUs (AMD EPYC)"}, {"method": "r²SCAN+rVV10", "program": "our DFT code", "values": {"volume": 22.1, "a": 10.736}, "vCPU_hours": 0.07, "longest_run": "Our DFT code, r²SCAN+rVV10 single point with band energies (14 atoms, 3×3×3 k-mesh, bands at 20 k-points): 18 s on 4 vCPUs (AMD EPYC)"}, {"method": "SCAN", "program": "VASP 6.6.1", "values": {"volume": 22.19, "a": 10.751}}], "hybrid functionals": [{"method": "B3LYP", "program": "our DFT code", "values": {"volume": 23.12, "a": 10.899}, "vCPU_hours": 0.48, "longest_run": "Our DFT code, B3LYP relaxation (14 atoms, 16 k-points, 5 steps): 63 s on 16 vCPUs (AMD EPYC)"}, {"method": "HSE06", "program": "our DFT code", "values": {"volume": 22.32, "a": 10.773}, "vCPU_hours": 0.28, "longest_run": "Our DFT code, HSE06 single point (14 atoms, 4×4×4 k-mesh): 25 s on 16 vCPUs (Intel Xeon)"}, {"method": "HSE06", "program": "VASP 6.6.1", "values": {"volume": 22.38, "a": 10.782}}, {"method": "HSE06+D3", "program": "our DFT code", "values": {"volume": 21.48, "a": 10.636}, "vCPU_hours": 0.29, "longest_run": "Our DFT code, HSE06+D3 relaxation (14 atoms, 16 k-points, 5 steps): 32 s on 16 vCPUs (AMD EPYC)"}, {"method": "HSEsol", "program": "our DFT code", "values": {"volume": 21.71, "a": 10.673}, "vCPU_hours": 0.67, "longest_run": "Our DFT code, HSEsol relaxation (14 atoms, 16 k-points, 5 steps): 1.7 min on 16 vCPUs (Intel Xeon)"}, {"method": "PBE0", "program": "our DFT code", "values": {"volume": 22.31, "a": 10.77}, "vCPU_hours": 0.32, "longest_run": "Our DFT code, PBE0 relaxation (14 atoms, 16 k-points, 3 steps): 28 s on 16 vCPUs (Intel Xeon)"}, {"method": "r²SCAN0", "program": "our DFT code", "values": {"volume": 22.19, "a": 10.751}, "vCPU_hours": 0.39, "longest_run": "Our DFT code, r²SCAN0 single point (14 atoms, 4×4×4 k-mesh): 39 s on 16 vCPUs (AMD EPYC)"}, {"method": "r²SCANh", "program": "our DFT code", "values": {"volume": 22.3, "a": 10.769}, "vCPU_hours": 0.3, "longest_run": "Our DFT code, r²SCANh single point (14 atoms, 4×4×4 k-mesh): 33 s on 16 vCPUs (AMD EPYC)"}]}, "without_a_value": [{"methods": ["r²SCAN-L in VASP"], "why": "Our set-up doesn't run it."}, {"methods": ["OFR2 in VASP"], "why": "Our set-up doesn't run it."}]}